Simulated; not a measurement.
{"formula": "CsRb2Cu3As2", "space_group": "R-3m", "property": "relaxed structure and formation energy", "method": {"name": "r²SCAN+rVV10", "program": "dft"}, "notes": ["A learned potential took the relaxation's first steps, and DFT finished it. No distortion of lower symmetry was looked for, except any that an order of spins or orbitals brings, so the crystal may be unstable against one.", "The hull is built from a list of measured and predicted phases of these elements, in the same method. Most of those were relaxed by a learned potential and then loosely by DFT, which in a few left the potential's cell as it was.", "In our tests the cohesive energies of 22 transition metals missed by 0.4 eV per atom on average, and a compound carries its elements' errors in proportion.", "The formation energy is relative to bcc Cs, bcc Rb, fcc Cu and grey As.", "Our list of phases has no other structure of this formula, so none was compared.", "The gap in r²SCAN+rVV10 is typically 20 to 30% too narrow, by our tests."], "structure": {"cell": {"a": 5.994, "c": 20.87}, "sites": [["Cs", "3a", 0, 0, 0], ["Rb", "6c", 0, 0, 0.4111], ["Cu", "9d", 0.5, 0, 0.5], ["As", "6c", 0, 0, 0.2413]], "relaxed_in": "r²SCAN+rVV10", "before_relaxation": {"source": "a calculated one from the Open Quantum Materials Database", "space_group": "R-3m", "cell": {"a": 6.1, "c": 20.932}, "sites": [["Cs", "3a", 0, 0, 0], ["Rb", "6c", 0, 0, 0.411], ["Cu", "9d", 0.5, 0, 0.5], ["As", "6c", 0, 0, 0.2421]]}}, "values": {"formation_energy_eV_per_atom": -0.374, "energy_above_hull_meV_per_atom": 0, "cohesive_energy_eV_per_atom": 2.99, "band_gap_eV": 1.49, "gap_is_direct": true, "least_direct_gap_eV": 1.49, "density_g_per_cm3": 4.94, "volume_Å3_per_atom": 27.06, "magnetic_order": "none", "dimensions_of_bonding": 3, "is_polar": false, "nearest_neighbours_Å": {"Cu–As": 2.33, "Rb–As": 3.47, "Cs–Rb": 3.82}, "neighbours": {"Cs": "6 Rb at 3.82 Å, 6 Cu at 3.89 Å and 6 As at 3.96 Å [CsAs₆ octahedron, angles 82 to 98°]", "Rb": "4 As (3 at 3.47 and 1 at 3.54 Å), 6 Cu at 3.53 Å, 1 Rb at 3.71 Å and 3 Cs at 3.82 Å", "Cu": "2 As at 2.33 Å (180° apart), 4 Cu at 3.00 Å, 4 Rb at 3.53 Å and 2 Cs at 3.89 Å", "As": "3 Cu at 2.33 Å, 4 Rb (3 at 3.47 and 1 at 3.54 Å) and 3 Cs at 3.96 Å"}, "lowest_mixture_of_other_formulas": [{"formula": "Rb2CuAs", "space_group": "Cmcm", "share_of_atoms": 0.333, "formation_energy_eV_per_atom": -0.414, "structure_is_by_analogy": true}, {"formula": "Cu", "share_of_atoms": 0.292}, {"formula": "Cs5As4", "space_group": "C2/m", "share_of_atoms": 0.188, "formation_energy_eV_per_atom": -0.624, "structure_is_by_analogy": true}, {"formula": "CsRb4As4", "space_group": "C2/m", "share_of_atoms": 0.188, "formation_energy_eV_per_atom": -0.581, "structure_is_from": "OQMD"}], "energy_above_that_mixture_meV_per_atom": -10}, "notes_on_the_results": {"notes": ["The relaxed crystal is itself among the listed phases, one from OQMD.", "No moments survive from a start with parallel spins.", "The band gap is direct, at the zone-boundary point k = (0, 0.5, 1). Here k is in the reciprocal axes of the conventional cell."], "on_the_method": {"known_error": "On compounds with a large volume per atom in our tests, it missed measured formation enthalpies by 0.06 eV per atom and volumes by 1.7% on average. Its competing phases and elements may have used any of our builds. Put on one zero, their energies agreed within 0.13 meV per atom in nine of ten, but about one magnetic run in fifty ended in another state."}}, "run_times": {"relaxation_and_ground_state": ["The learned potential PET-MAD, first guess at the structure, which DFT may not use (8 atoms): 6 s on 4 vCPUs (AMD EPYC).", "r²SCAN+rVV10 single point, 2 runs (8 atoms): 14 s (196 k-points) and 15 s (50 k-points, spin-polarised) on 4 vCPUs (Intel Xeon).", "r²SCAN+rVV10 relaxation (8 atoms, 50 k-points, 6 steps): 16 s on 4 vCPUs (Intel Xeon).", "r²SCAN+rVV10 single point with band energies, 3 runs (8 atoms, 50 k-points): from 6 s (bands at 7 k-points) to 20 s (bands at 49 k-points) on 4 vCPUs, summing to 38 s.", "Together these used 5.9 vCPU-minutes."]}}